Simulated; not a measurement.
{"formula": "AgC2N3", "space_group": "P3_121", "property": "refractive index and optical absorption", "method": {"name": "r²SCAN+rVV10 by independent particles, moved to HSE06's gap, without excitons, local fields, phonons or spin–orbit coupling", "program": "dft", "known_error": "In our tests on 54 crystals with direct gaps over 1.2 eV, it missed the refractive index measured below the gap by 3% on average, while Abbe numbers were about a quarter too high, and absorption near the edge was often only half the measured."}, "notes": ["Local fields would lower the index and the absorption most for light polarised perpendicular to its chains.", "The remaining notes are on the crystal's structure and ground state.", "The gap in r²SCAN+rVV10 is typically 20 to 30% too narrow, by our tests."], "structure": {"cell": {"a": 3.415, "c": 23.801}, "sites": [["Ag", "3a", 0.3314, 0, "1/3"], ["C", "6c", 0.0746, 0.4921, 0.214], ["N", "3b", 0.2867, 0, "5/6"], ["N", "6c", 0.1433, 0.6336, 0.2598]], "relaxed_in": "r²SCAN+rVV10", "starting_structure": "a calculated one from the Materials Project"}, "values": {"refractive_index_at_long_wavelengths": 2.0, "electronic_permittivity": 3.99, "refractive_index_at_589_nm": 2.06, "refractive_index_at_589_nm_by_polarisation": {"across c": 1.79, "along c": 2.51}, "birefringence_at_long_wavelengths": 0.655, "birefringence_at_589_nm": 0.717, "abbe_number": 24, "onset_of_direct_absorption_at_1_per_μm_eV": 4.52, "onset_above_band_gap_eV": 0.15, "onset_of_direct_absorption_at_10_per_μm_eV": 4.71, "direct_absorption_at_589_nm_per_μm": 0, "efficiency_of_an_ideal_solar_cell_0.5_μm_thick_by_direct_absorption_percent": 0.0}, "ground_state": {"method": "r²SCAN+rVV10", "program": "dft", "energy_above_hull_meV_per_atom": 411, "magnetic_order": "none"}, "notes_on_the_results": {"notes": ["Every transition is moved up by 1.03 eV, which makes the least direct gap 4.51 eV, as in HSE06. The band gap in HSE06 is 4.37 eV, and without phonons nothing is absorbed between the two.", "The transition across r²SCAN+rVV10's least direct gap, at L, is allowed: its Kane energy 2|p|²/m is 1.4 eV, as a mean over polarisations (0.06 across c and 4.1 along c). Another strong transition lies only 0.13 eV higher, and isn't counted.", "Some polarisation reaches 1 per μm at 4.51 eV, and at 4.62 eV all of them do, a spread of 0.11 eV. By axis, it is first reached at 4.62 eV across c and 4.51 eV along c.", "Up to 12 eV, the mean ε₂, smoothed, has peaks of 5.1 at 5.6 eV, 7.6 at 7.0 eV and 3.0 at 11.2 eV.", "The onsets share the error of HSE06's gap. In our tests on crystals other than halides to which it gave 4 to 6 eV, HSE06 missed 14 measured band gaps by 0.4 eV on average, nearly always too narrow, and 28 edges of absorption by as much, either way."]}, "run_times": {"this_property": ["HSE06 single point with band energies (18 atoms, 36 k-points, bands at 2 k-points): 51 s on 16 vCPUs (AMD EPYC).", "r²SCAN+rVV10 single point with independent-particle optics, 2 runs (18 atoms, 144 k-points): 33 s (1 k-point for the optics, 29 empty bands) and 4.9 min (53 empty bands) on 4 vCPUs (Intel Xeon).", "Together these used 35 vCPU-minutes."]}}